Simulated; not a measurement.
{"property": "capture of carriers at a defect's level", "host": "4H-SiC", "formula": "SiC", "space_group": "P6_3mc", "defect": "an interstitial Ag", "symbol": "Ag_i", "level": "(+2/+1)", "method": "Every value is calculated by DFT, and not measured, in our plane-wave PAW DFT code. Each is under its method's name: the screened hybrid HSE06; DD-r²SCAN, which is r²SCAN with a share of 1/ε∞ = 0.151 of unscreened exact exchange; the middle-range hybrid HISS; or plain r²SCAN, whose gap is too narrow. The cell has 160 sites, on r²SCAN's lattice, with a shifted 2×2×2 k-mesh and smooth cutoffs centred on 390 eV (HSE06 and HISS) and 420 eV (DD-r²SCAN and r²SCAN). Each charge's start came from a search of many sites, shapes and spins in r²SCAN and HSE06. HSE06 relaxed those starts. To find two states that a downhill path joins, one charge's structure is then given the other charge and relaxed. Each method relaxed both states at those spins, and followed each along the line through the minima, with closed shells kept unpolarised. Lower electronic states were searched for at both minima's structures, and not at the other points. The points take a looser SCF tolerance than the default, which moved a test's energy by under 0.2 meV. Where the carrier leaves its orbital on the defect, the difference of the two curves is extended as a straight line. Levels have Kumagai and Oba's correction (Phys. Rev. B 89, 195205), and count from that method's own band edges. The ions beyond the cell are added, as a second vibration that a point charge displaces, to the relaxation energies, Huang–Rhys factors, light, barriers and cross-sections. Cross-sections follow Alkauskas, Yan and Van de Walle (Phys. Rev. B 90, 075202), on each method's anharmonic curves. All take HSE06's electron–phonon coupling with the bands within 26 meV of the edge, uncorrected for the cell's charge, and a point charge's Sommerfeld factor at HSE06's harmonic mean mass. That analysis is by our own code. There is no spin–orbit coupling, dispersion term, vibrational entropy or narrowing of the gap by vibrations.", "lab_check": {"result": "This kind missed most of the marks that were set before it was compared with measurements. Only its levels passed. The figures are HSE06's, mostly for Si, Ge and GaN, and no gate oxide or silicon nitride was checked.", "levels": "Passed in HSE06 and DD-r²SCAN, and missed in the other two. 55 of 57 were found, and missed by 0.13 eV on average (10% of the gap), and by up to 0.67. DD-r²SCAN's missed by 0.13, HISS's by 0.18 and r²SCAN's by 0.28. Differences within a host missed by 0.14 eV, which is 90% of their mean size, though those over 0.2 eV had the right sign in 93% of pairs. The only three in oxides (Ga₂O₃ and ZnO) were all about 0.4 eV too shallow (34 to 71% of their depth). HSE06's gaps of GaN and AlN are 8% too narrow, and the other hybrids' 5 to 16% too wide. Oxides' gaps may be further off.", "relaxation_energies": "Missed. 20 were too large by 0.17 eV on average (53% of the measured mean), as an offset and not a factor, and the other hybrids' were larger still. In GaN about 0.07 eV of that comes from how the measured ones are defined. Changes within a host were good to 28%, and those over 0.1 eV had the right sign in 96% of pairs. Ten phonon energies were 37% too low, largely as they leave out the ions beyond the cell.", "light": "Missed. All 16 energies were too low, by 0.45 eV on average (17%; DD-r²SCAN's missed by 12% and HISS's by 11%) and by up to 1.3 in ZnO, though changes over 0.2 eV within a host all had the right sign. Ten widths in GaN were within 11% on average, but their order was unreliable.", "cross_sections": "Missed badly. 30 of 44 got a value. The 16 that release under three times their relaxation energy were off by a median factor of 10, and by up to 10⁵. The other 14 were off by a median factor of about 6,000, and by up to 10¹⁰ or more, nearly all too low, as were all 7 at attractive centres.", "barriers": "Missed. The cross-sections' own had a value for only 11, which missed by 0.02 eV on average, or as much as their size. Of the 16 classical barriers on the curves, 8 were under 0.1 eV, and the rest were 0.12 to 2.3 eV. So a high barrier or a small cross-section here doesn't show that the real capture is slow."}, "known_error": "A random sample, of 69 levels of 25 defects, was repeated in HSE06 in a cell about twice as large, at one k-point. In gaps over 2 eV the levels moved by 0.3% of the gap on average, the relaxation energies by 1.5% of their mean and the barriers by 5% of theirs. In narrower gaps those were 1.3%, 7% and 27%, the last mostly in a few cases. Cross-sections typically moved under twofold, but at worst by over 10⁵ (in Ge). By the later, fuller set of those repeats, about one in nine distances between the minima, and one in seven Huang–Rhys factors, moved by 10% or more. Searching 26 crossings in all coordinates changed their barriers by about 20% of their mean, and lowered 5 by over 0.1 eV. In a small cell, VASP's HSE06 repeated 172 sums of the two relaxation energies to 0.3% of their mean in the wider gaps, and to 0.5% in the narrower. In one more it ended in another electronic state, and was 55% higher. A barrier that rests on an extended curve is rough. Searching 47 defects again, with three times the random moves, found a state that was over 0.1 eV lower at 5 of their 154 stable charges (3%), all in oxides.", "definitions": "Q is the mass-weighted distance along the straight line from the higher charge's minimum (x = 0) to the lower's (x = 1). A charge's relaxation energy is its energy at the other's structure above its own minimum. Its phonon energy is from the cell's curvature along Q about that minimum, and its Huang–Rhys factor counts the phonons in its relaxation. A barrier on the curves is the least classical energy at which the two states meet, with the carrier at its band's edge. Tunnelling or a crossing off the line can make a real activation energy far lower, and a repulsive centre's field adds to it. Marcus's is (released − λ)²/4λ, for the mean relaxation energy λ, where the two are within twofold. A capture is inverted if it releases more than the final charge's relaxation energy. Light's energies are vertical ones, between the level and that band's edge. They're given where they lie in the gap and both charges keep the carrier on the defect, and don't show that it glows. A width is at half height, for a Gaussian. It takes one vibration along the line for all those in the cell, and so is narrower than they would give wherever soft and stiff ones both take part. A cross-section is for direct capture by many phonons alone, into one final structure, and is the coefficient over √(3kT/m), with the density-of-states mass. It leaves out capture through excited or hydrogen-like states, other vibrations, Auger capture and light, so a real one can be far larger. The carrier is taken to be in its band, though many oxides trap holes by themselves. A host's atom between the sites, with an empty site beside it, has sometimes just swung aside by about 1 Å, with its bonds whole. A small v is a vacancy.", "notes_with_values_in_HSE06_unless_they_name_another_method": ["Some of these results are doubtful; see the notes after them."], "band_gap_eV": {"HSE06": 3.14, "DD-r²SCAN": 3.5, "HISS": 3.68, "r²SCAN": 2.61}, "level_above_valence_band_eV": {"HSE06": 0.56, "DD-r²SCAN": 0.74, "HISS": 0.83, "r²SCAN": 0.3}, "distance_between_the_minima_u½Å": {"HSE06": 0.71, "DD-r²SCAN": 0.7, "HISS": 0.71, "r²SCAN": 0.71}, "longest_move_of_an_atom_Å": {"HSE06": 0.06, "DD-r²SCAN": 0.06, "HISS": 0.06, "r²SCAN": 0.06}, "part_of_each_relaxation_energy_from_ions_beyond_the_cell_eV": 0.09, "states": [{"charge": 2, "net_spin_μB": 1, "structure_in_HSE06": "One Si lies between the sites, with 4 C at 1.83 to 1.90 Å, 1 Ag at 2.31 Å and 5 Si at 2.40 to 2.48 Å. One Ag lies on a 4-fold site of Si, with 4 C at 2.06 to 2.33 Å and 1 Si at 2.31 Å. Those two atoms are 2.31 Å apart.", "relaxation_energy_eV": {"HSE06": 0.29, "DD-r²SCAN": 0.3, "HISS": 0.34, "r²SCAN": 0.26}, "phonon_energy_meV": {"HSE06": 58, "DD-r²SCAN": 60, "HISS": 65, "r²SCAN": 54}, "Huang_Rhys_factor": {"HSE06": 4.2, "DD-r²SCAN": 4.3, "HISS": 4.7, "r²SCAN": 4.0}}, {"charge": 1, "net_spin_μB": 0, "structure_in_HSE06": "One Si lies between the sites, with 4 C at 1.82 to 1.92 Å, 1 Ag at 2.27 Å and 5 Si at 2.40 to 2.51 Å. One Ag lies 0.31 Å from a 4-fold site of Si, with 4 C at 2.06 to 2.37 Å and 1 Si at 2.27 Å. Those two atoms are 2.27 Å apart.", "relaxation_energy_eV": {"HSE06": 0.3, "DD-r²SCAN": 0.32, "HISS": 0.36, "r²SCAN": 0.27}, "phonon_energy_meV": {"HSE06": 60, "DD-r²SCAN": 63, "HISS": 68, "r²SCAN": 55}, "Huang_Rhys_factor": {"HSE06": 4.3, "DD-r²SCAN": 4.4, "HISS": 4.7, "r²SCAN": 4.0}}], "electron_capture": {"reaction": "Ag_i(+2) + e⁻ → Ag_i(+1)", "centre": "attractive", "energy_released_eV": {"HSE06": 2.58, "DD-r²SCAN": 2.76, "HISS": 2.85, "r²SCAN": 2.31}, "barrier_on_the_curves_eV": {"HSE06": "over 2.5", "DD-r²SCAN": "over 2.5", "HISS": "over 2.5", "r²SCAN": "over 2.5"}, "Marcus's_barrier_eV": {"HSE06": "over 2.5", "DD-r²SCAN": "over 2.5", "HISS": "over 2.5", "r²SCAN": "over 2.5"}, "emitted_light_eV": {"HSE06": 2.27, "DD-r²SCAN": 2.45, "HISS": 2.49, "r²SCAN": 2.04}, "its_width_at_0_K_eV": {"HSE06": 0.36, "DD-r²SCAN": 0.37, "HISS": 0.4, "r²SCAN": 0.34}, "absorbed_light_that_frees_the_carrier_eV": {"HSE06": 2.87, "DD-r²SCAN": 3.07, "HISS": 3.19, "r²SCAN": 2.57}, "doubts_on_the_cross_section": "In HSE06 the capture releases over three times its relaxation energy, where one vibration gives far too little, and other routes usually take over. An attractive centre often captures much faster through its hydrogen-like states.", "direct_multiphonon_cross_section_at_300_K_cm²": {"HSE06": "under 1e-24", "DD-r²SCAN": "under 1e-24", "HISS": "under 1e-24", "r²SCAN": "under 1e-24"}, "in_HSE06": {"coupling_eV_per_u½Å": 0.028, "coupling_taken_at": "Ag_i(+1)", "Sommerfeld_factor_at_300_K": 19.0}}, "hole_capture": {"reaction": "Ag_i(+1) + h⁺ → Ag_i(+2)", "centre": "repulsive", "energy_released_eV": {"HSE06": 0.56, "DD-r²SCAN": 0.74, "HISS": 0.83, "r²SCAN": 0.3}, "barrier_rests_on_an_extended_curve_in": "HSE06, DD-r²SCAN and HISS", "barrier_on_the_curves_eV": {"HSE06": 0.07, "r²SCAN": 0.0}, "Marcus's_barrier_eV": {"HSE06": 0.06, "DD-r²SCAN": 0.15, "HISS": 0.16, "r²SCAN": 0.0}, "emitted_light_eV": {"HSE06": 0.27, "DD-r²SCAN": 0.43, "HISS": 0.49}, "its_width_at_0_K_eV": {"HISS": 0.38}, "absorbed_light_that_frees_the_carrier_eV": {"HSE06": 0.87, "DD-r²SCAN": 1.05, "HISS": 1.19, "r²SCAN": 0.57}, "direct_multiphonon_cross_section_at_300_K_cm²": {"HSE06": 7e-18, "DD-r²SCAN": 1.9e-18, "HISS": 1.4e-18, "r²SCAN": 1.9e-17}, "its_range_among_the_hybrids_in_decades": 0.7, "in_HSE06": {"coupling_eV_per_u½Å": 0.052, "coupling_taken_at": "Ag_i(+2)", "Sommerfeld_factor_at_300_K": 0.0028, "coefficient_at_300_K_cm³_per_s": 6.4e-11, "cross_section_cm²": {"150 K": 1.1e-18, "450 K": 1.8e-17}, "its_activation_energy_near_300_K_eV": 0.06}}, "agreement_between_methods": {"the_level_lies": {"in the gap's lower half": "HSE06, DD-r²SCAN, HISS and r²SCAN"}, "the_lower_barrier_on_the_curves_is": {"the hole's": "HSE06, DD-r²SCAN, HISS and r²SCAN"}, "the_electron's_capture_is": {"inverted": "HSE06, DD-r²SCAN, HISS and r²SCAN"}, "the_hole's_capture_is": {"inverted": "HSE06, DD-r²SCAN, HISS and r²SCAN"}, "range_of_λ_among_the_hybrids_as_percent_of_its_mean": 17}, "atoms_in_HSE06": {"orbital_that_takes_the_carrier": "By Löwdin's projections at x = 0.5 and one k-point, which can make like atoms differ, it has 40% on C6 (mostly p), 11% on Ag1 (mostly d) and 11% on C5 (mostly p), and 6% on the half of the atoms that is furthest from the defect.", "bonds_and_near_distances_that_change_most_Å_from_+2_to_+1": ["C6–Si9 1.840 → 1.792", "Si1–Ag1 2.311 → 2.270", "Si1–Si6 2.477 → 2.514", "C1–Ag1 2.333 → 2.367", "C6–Ag1 2.096 → 2.062", "Si7–C6 1.834 → 1.801"], "columns": "atom | place at x = 0, in Å from the defect's middle | move to x = 1, in Å | moments at x = 0 and 1, in μB | Bader charges likewise", "nearest_atoms": ["Ag1 | -0.81 0.47 0.68 | -0.01 0.01 0.01 | 0.16 0.00 | 0.23 0.14", "Si1 | 0.81 -0.47 -0.68 | -0.03 0.02 0.04 | 0.02 0.00 | 2.92 2.88", "C1 | 1.16 1.28 -0.28 | 0.02 0.01 0.01 | 0.01 0.00 | -2.83 -2.84", "C2 | -0.54 -1.64 -0.28 | 0.00 -0.02 0.01 | 0.01 0.00 | -2.83 -2.85", "C3 | 0.92 -0.53 -2.57 | -0.01 0.00 0.01 | 0.00 0.00 | -2.96 -2.95", "C4 | 2.38 -1.38 -0.15 | 0.00 0.00 0.00 | 0.00 0.00 | -2.94 -2.94", "C5 | -0.63 0.36 2.73 | 0.03 -0.02 0.01 | 0.08 0.00 | -2.52 -2.60", "C6 | -2.44 1.40 -0.24 | 0.03 -0.02 -0.01 | 0.33 0.00 | -2.30 -2.62", "Si2 | 0.99 1.42 -2.16 | -0.01 0.00 0.01 | 0.00 0.00 | 2.88 2.88", "Si3 | 0.91 -2.50 0.58 | 0.00 0.00 0.00 | 0.01 0.00 | 2.86 2.87", "Si4 | -0.73 -1.57 -2.16 | 0.00 0.01 0.01 | 0.00 0.00 | 2.88 2.88", "Si5 | 2.63 0.47 0.58 | 0.00 0.00 0.00 | 0.01 0.00 | 2.85 2.86", "Si6 | 2.56 -1.48 -2.11 | -0.01 0.01 0.01 | 0.00 0.00 | 2.86 2.86", "Si7 | -2.18 3.04 0.52 | -0.02 -0.04 -0.03 | 0.03 0.00 | 2.88 2.88", "Si8 | -3.75 0.36 0.52 | 0.02 0.03 -0.03 | 0.03 0.00 | 2.87 2.87", "Si9 | -2.17 1.25 -2.06 | -0.02 0.01 0.03 | 0.04 0.00 | 2.88 2.89", "C7 | -3.71 2.13 -2.68 | -0.01 0.00 -0.02 | 0.04 0.00 | -2.82 -2.86"]}, "curves_in_HSE06": {"columns": "x | Q in u½Å | the cell's energy in eV above its own minimum, of Ag_i(+2) | of Ag_i(+1). Brackets mark a point that the curve leaves out, as one charge's electrons are changing their state there or before it, and a dash one that wasn't obtained.", "points": ["-3.64 | -2.59 | 2.593 | 4.273", "-2.65 | -1.89 | 1.395 | 2.709", "-1.73 | -1.23 | 0.596 | 1.538", "-0.83 | -0.59 | 0.139 | 0.705", "0.00 | 0.00 | 0.000 | 0.214", "0.25 | 0.18 | 0.013 | 0.121", "0.50 | 0.36 | 0.051 | 0.054", "0.75 | 0.53 | 0.115 | 0.014", "1.00 | 0.71 | 0.204 | 0.000", "1.80 | 1.28 | (0.625) | 0.143", "2.64 | 1.88 | – | 0.606", "3.48 | 2.47 | – | 1.406", "4.35 | 3.09 | – | 2.606"]}, "host_crystal": {"primitive_cell_Å": ["3.0779 0.0000 0.0000", "-1.5390 2.6655 0.0000", "0.0000 0.0000 10.0772"], "supercell_matrix": [[0, 4, 0], [2, -1, -1], [-5, -2, 0]], "nearest_image_Å": 12.3, "means_over_directions_in_r²SCAN": {"optical_permittivity": 6.64, "static_permittivity": 10.0, "mean_longitudinal_optical_phonon_meV": 121}, "masses_of_one_band_and_valley_in_HSE06": {"electron": {"density_of_states": 0.35, "harmonic_mean": 0.34}, "hole": {"density_of_states": 1.6, "harmonic_mean": 0.68}}}, "notes_on_the_results": {"notes_with_values_in_HSE06_unless_they_name_another_method": ["In Ag_i(+2) the added Ag has taken a site of Si, and the atom between the sites is the Si that it ousted.", "This Ag_i(+1) lies 0.30 eV above the lowest that was found at that charge, and so is metastable. The level between the two charges' lowest states is at 0.26 eV from the valence band's edge.", "In Ag_i(+1) the added Ag has taken a site of Si, and the atom between the sites is the Si that it ousted."]}, "run_times": ["HSE06 relaxation and search for lower electronic states in our DFT code, 4 runs (161 atoms): 20 to 25 s each on one H100.", "HSE06 in our DFT code: both charges' relaxations, the points of both curves, and the searches for lower electronic states (161 atoms): 186 s on one H100.", "HSE06 relaxation of the perfect supercell, and band edges in the primitive cell, in our DFT code (160 atoms): 12 s on one H200.", "HSE06 electron–phonon couplings with the band edges in our DFT code (161 atoms): 110 s on one H100.", "DD-r²SCAN in our DFT code: both charges' relaxations, the points of both curves, and the searches for lower electronic states (161 atoms): 220 s on one H100.", "DD-r²SCAN relaxation of the perfect supercell, and band edges in the primitive cell, in our DFT code (160 atoms): 17 s on one H200.", "HISS in our DFT code: both charges' relaxations, the points of both curves, and the searches for lower electronic states (161 atoms): 207 s on one H100.", "HISS relaxation of the perfect supercell, and band edges in the primitive cell, in our DFT code (160 atoms): 33 s on one H200.", "r²SCAN in our DFT code: both charges' relaxations, the points of both curves, and the searches for lower electronic states (161 atoms): 771 s on 32 vCPUs (Intel Xeon).", "r²SCAN relaxation of the perfect supercell, and band edges in the primitive cell, in our DFT code (160 atoms): 19 s on 32 vCPUs (AMD EPYC)."]}